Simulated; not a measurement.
{"formula": "Ti4Al5", "space_group": "I4/mmm", "property": "magnetic ground state among collinear orders", "method": {"name": "r²SCAN", "program": "dft", "known_error": "On metals with no moment on V to Ni or in an f shell in our tests, it told rightly whether a magnet has a net moment or is an antiferromagnet in 4 of 7, gave moments to 7 of 18 that have no magnetic order, and made weak magnets' moments several times too large. Its competing phases and elements may have used any of our builds. Put on one zero, their energies agreed within 0.13 meV per atom in nine of ten, but about one magnetic run in fifty ended in another state."}, "notes": ["The moments are spins alone, and a site's is that within a sphere whose radius is about 0.4 of its atom's shortest bond."], "caution": "Some of these results are doubtful; see the notes after them.", "structure": {"cell": {"a": 8.681, "c": 3.832}, "sites": [["Ti", "8i", 0.3213, 0, 0], ["Al", "2a", 0, 0, 0], ["Al", "8h", 0.3303, 0.3303, 0]], "relaxed_in": "r²SCAN", "starting_structure": "a calculated one from the Alexandria database"}, "values": {"magnetic_order": "antiferromagnetic", "kind_of_order_is_decided_in_this_method": false, "net_moment_μB_per_formula_unit": 0.0, "site_moments_μB": {"Ti": [0.26, -0.26, 0.0]}, "list_of_orders": [{"order": "the ground state's order (spins opposed in all of the Ti–Ti pairs at 3.10 Å)", "energy_meV_per_magnetic_atom": -1.5}, {"order": "no moments", "energy_meV_per_magnetic_atom": 0}]}, "ground_state": {"method": "r²SCAN", "program": "dft", "energy_above_hull_meV_per_atom": 64}, "notes_on_the_results": {"notes": ["By their coarse meshes of k-points, the list's energies can be several meV off.", "The magnetic order is undecided, since the lowest states are too close to rank with confidence. The values are for one of them. Spins are opposed in all of the Ti–Ti pairs at 3.10 Å and in all at 3.83 Å. DFT often gives a metal weak moments that the real one lacks, so this one's may not be real.", "This is the lowest state found from 13 collinear starts. The list's distances and energies, per magnetic atom, are from rougher runs with fewer k-points, on the structure relaxed from parallel spins. With the full k-points, and relaxed only where that promised a gain, this state lies 1.0 meV per magnetic atom below the state without moments. Relaxing this order promised next to no gain, so its structure is the one to which the parallel start relaxed. The atoms that count as magnetic here are half of the Ti."]}}